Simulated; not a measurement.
{"material": "ScCu on diamond(111)", "family": "contacts to diamond", "design": {"semiconductor": "diamond", "face": "(111)", "contact": "ScCu", "termination": null}, "name": "ScCu on diamond(111)", "semiconductor": "diamond", "semiconductor_face": "(111)", "contact": "ScCu", "contact_structure": "relaxed from COD 1523972", "contact_space_group": "Pm-3m", "spin": "none, so any magnetic order is left out", "terminating_element": null, "segregated_element": null, "method": "Periodic cells of alternating semiconductor and contact, each with two interfaces and its own orientation of the contact, which takes the strain. The learned potential PET-MAD chose each cell's endings and arrangement. Our DFT code then relaxed all but the semiconductor's middle in r²SCAN (PAW, 480 eV). A barrier joins r²SCAN's Fermi level to the bulk's HSE06 band edges through the electrostatic potential in that middle, with spin–orbit coupling in the valence edge. It and the interface energy are means of the cell's two interfaces. The interface energy is against the bulk semiconductor and the strained contact, whose strain energy is the learned potential's, at the chemical potentials given, which are in the middle of any range that is left free, and against the pure element for any added atoms. That with no reservoir has each cell at the potentials that favour it least, of those that the two crystals allow. A relaxation has settled once its forces are under 0.12 eV/Å and the next step promises under 0.03 eV, or once they are under 0.35 eV/Å and two steps have gained under 0.03 eV.", "check_against_measurements": {"summary": "This method failed its comparison with measurements on such contacts. Against published hole barriers of 38 contacts on bare or terminated diamond, it was 0.62 eV off (root mean square), and 0.31 eV too high on average. The difference between two contacts or terminations was 0.66 eV off, which ties with the 0.67 eV of predicting none. Compounds and interface energies are unchecked. That comparison came before terminated faces were made to keep their order, and a rerun of most of those cases was no better. The calculated gap is 5.30 eV, against a measured 5.47 (as quoted by Baumann and Nemanich, Journal of Applied Physics 83, 2072, 1998). So these values are this method's, and aren't known to be a real contact's.", "properties": {}}, "notes": ["with one cell, the barrier is that of the arrangement found, and another search could give a different one", "every interface is clean and at 0 K; the search lets the outer 3 to 4 Å of each crystal mix, which for a reactive metal can take up most or all of the contact, as that may be only 11 Å thick", "the search is short and can miss the lowest arrangement, and the barriers have no image lowering or band bending", "the k-mesh is shifted to leave out the zone's centre, so states at a band's very edge aren't sampled; a negative barrier means that the Fermi level lies in the band, and its size is rough", "VASP supplied the band edges' small steps from the k-mesh to the true extrema, and the spin–orbit shift"], "electron_barrier_eV": 4.18, "hole_barrier_eV": 1.12, "hse06_band_gap_eV": 5.3, "interface_energy_J_per_m2": 1.54, "interface_energy_with_no_reservoir_J_per_m2": 1.78, "values_are": "means over the cells", "cells_without_a_result": 0, "barrier_standard_error_eV": 0.14, "barrier_standard_error_is": "from the 0.14 eV by which such a contact's cells usually scatter", "chemical_potentials_against_the_elements_eV": {"C": 0.0, "Sc": -0.29, "Cu": -0.29}, "cells": [{"contact_face": "(100)", "contact_strains_percent": [-1.0, -4.7], "area_angstrom2": 49.4, "formula": "C180Cu20Sc25", "electron_barrier_eV": 4.18, "hole_barrier_eV": 1.12, "interface_energy_J_per_m2": 1.54, "k_mesh": [6, 2, 1], "largest_force_eV_per_angstrom": 0.248, "relaxation_settled": true, "thickest_mixed_layer_angstrom": 0.0, "contact_atoms": 45, "contact_atoms_over_3.6_angstrom_from_the_semiconductors": 35, "structure_from_the_learned_potential": {"lattice_angstrom": [[0.0, 4.361, 0.0], [-11.33, -2.18, 0.0], [1.486, 0.804, 36.263]], "species": ["Cu", "Cu", "Cu", "Cu", "Cu", "Sc", "Sc", "Sc", "Sc", "Sc", "C", "C", "C", "C", "C", "C", "C", "C", "C", "C", "C", "C", "C", "C", "C", "C", "C", "C", "C", "C", "C", "C", "C", "C", "C", "C", "C", "C", "C", "C", "C", "C", "C", "C", "C", "C", "C", "C", "C", "C", "C", "C", "C", "C", "C", "C", "C", "C", "C", "C", "C", "C", "C", "C", "C", "C", "C", "C", "C", "C", "C", "C", "C", "C", "C", "C", "C", "C", "C", "C", "C", "C", "C", "C", "C", "C", "C", "C", "C", "C", "C", "C", "C", "C", "C", "C", "C", "C", "C", "C", "C", "C", "C", "C", "C", "C", "C", "C", "C", "C", "C", "C", "C", "C", "C", "C", "C", "C", "C", "C", "C", "C", "C", "C", "C", "C", "C", "C", "C", "C", "C", "C", "C", "C", "C", "C", "C", "C", "C", "C", "C", "C", "C", "C", "C", "C", "C", "C", "C", "C", "C", "C", "C", "C", "C", "C", "C", "C", "C", "C", "C", "C", "C", "C", "C", "C", "C", "C", "C", "C", "C", "C", "C", "C", "C", "C", "C", "C", "C", "C", "C", "C", "C", "C", "C", "C", "C", "C", "C", "C", "Sc", "Sc", "Sc", "Sc", "Sc", "Cu", "Cu", "Cu", "Cu", "Cu", "Sc", "Sc", "Sc", "Sc", "Sc", "Cu", "Cu", "Cu", "Cu", "Cu", "Sc", "Sc", "Sc", "Sc", "Sc", "Cu", "Cu", "Cu", "Cu", "Cu", "Sc", "Sc", "Sc", "Sc", "Sc"], "cartesian_positions_angstrom": [[-9.34, -1.158, -14.212], [-7.01, 1.023, -14.212], [-2.507, 1.005, -14.193], [-0.224, 3.282, -14.191], [-4.798, 3.281, -14.191], [-2.512, 3.129, -12.378], [-9.227, 0.976, -12.37], [-7.126, -1.206, -12.368], [-4.811, 1.155, -12.293], [-0.212, 1.156, -12.292], [-8.779, 2.201, -10.542], [-7.574, 0.017, -10.542], [-10.092, -0.011, -10.526], [-3.761, 2.193, -10.526], [-6.26, 2.17, -10.527], [-1.264, 2.194, -10.525], [-2.515, 0.013, -10.529], [-5.051, -0.032, -10.506], [-11.304, 2.15, -10.502], [-3.771, 0.725, -10.045], [-1.256, 0.725, -10.049], [-8.809, 0.726, -10.041], [-6.302, 0.726, -10.043], [-10.049, -1.456, -10.042], [-7.538, 2.906, -10.038], [-2.511, 2.906, -10.026], [-0.0, 2.906, -10.026], [-5.022, 2.906, -10.022], [-8.819, 0.736, -8.469], [-7.544, -1.448, -8.465], [-6.298, 0.731, -8.461], [-3.778, 0.732, -8.46], [-10.068, -1.447, -8.462], [-1.256, 0.732, -8.465], [-2.516, 2.913, -8.456], [-5.034, 2.904, -8.454], [-0.001, 2.904, -8.458], [-8.809, -0.721, -7.963], [-2.515, 1.457, -7.955], [-7.554, 1.459, -7.96], [-10.074, 1.46, -7.955], [-6.292, -0.723, -7.955], [-5.037, 1.456, -7.952], [-3.779, -0.726, -7.955], [-1.254, 3.637, -7.958], [-11.33, -0.725, -7.954], [-2.519, 1.452, -6.411], [-10.072, 1.457, -6.412], [-8.816, -0.724, -6.417], [-7.555, 1.455, -6.414], [-11.332, -0.726, -6.412], [-5.038, 1.449, -6.412], [-6.298, -0.725, -6.41], [-1.263, 3.636, -6.414], [-3.778, -0.726, -6.411], [-5.037, -0.001, -5.898], [-8.812, 2.182, -5.904], [-10.073, 0.004, -5.903], [-7.559, 0.0, -5.902], [-1.261, 2.182, -5.902], [-2.52, -0.002, -5.9], [-11.332, 2.182, -5.901], [-3.778, 2.18, -5.903], [-6.294, 2.18, -5.901], [-5.035, 0.003, -4.359], [-8.813, 2.188, -4.364], [-10.071, 0.005, -4.363], [-1.261, 2.182, -4.362], [-2.519, 0.002, -4.361], [-0.003, 4.364, -4.361], [-7.555, 0.008, -4.362], [-6.296, 2.184, -4.36], [-3.779, 2.183, -4.364], [-5.036, 2.909, -3.852], [-2.52, 2.908, -3.852], [-3.775, 0.731, -3.849], [-0.002, 2.91, -3.852], [-1.262, 0.73, -3.848], [-8.814, 0.734, -3.851], [-10.073, -1.45, -3.851], [-6.294, 0.731, -3.85], [-7.554, -1.446, -3.853], [-5.036, 2.907, -2.313], [-2.518, 2.907, -2.313], [-3.777, 0.727, -2.313], [0.0, 2.907, -2.313], [-1.259, 0.727, -2.313], [-8.812, 0.727, -2.313], [-10.071, -1.454, -2.313], [-6.294, 0.727, -2.313], [-7.553, -1.454, -2.313], [-3.777, -0.727, -1.799], [-1.259, 3.634, -1.799], [-2.518, 1.454, -1.799], [-10.071, 1.454, -1.799], [0.0, 1.454, -1.799], [-7.553, 1.454, -1.799], [-8.812, -0.727, -1.799], [-5.036, 1.454, -1.799], [-6.294, -0.727, -1.799], [-3.777, -0.727, -0.257], [-1.259, 3.634, -0.257], [-2.518, 1.454, -0.257], [-10.071, 1.454, -0.257], [0.0, 1.454, -0.257], [-7.553, 1.454, -0.257], [-8.812, -0.727, -0.257], [-5.036, 1.454, -0.257], [-6.294, -0.727, -0.257], [-2.518, 0.0, 0.257], [0.0, 4.361, 0.257], [-1.259, 2.18, 0.257], [-8.812, 2.18, 0.257], [-10.071, 0.0, 0.257], [-6.294, 2.18, 0.257], [-7.553, 0.0, 0.257], [-3.777, 2.18, 0.257], [-5.036, 0.0, 0.257], [-2.518, 0.0, 1.799], [0.0, 4.361, 1.799], [-1.259, 2.18, 1.799], [-8.812, 2.18, 1.799], [-10.071, 0.0, 1.799], [-6.294, 2.18, 1.799], [-7.553, 0.0, 1.799], [-3.777, 2.18, 1.799], [-5.036, 0.0, 1.799], [-1.259, 0.727, 2.313], [-10.071, -1.454, 2.313], [0.0, 2.907, 2.313], [-7.553, -1.454, 2.313], [-8.812, 0.727, 2.313], [-5.036, 2.907, 2.313], [-6.294, 0.727, 2.313], [-2.518, 2.907, 2.313], [-3.777, 0.727, 2.313], [-1.254, 0.727, 3.851], [-10.074, -1.448, 3.849], [0.003, 2.905, 3.849], [-7.553, -1.452, 3.856], [-8.812, 0.726, 3.854], [-5.034, 2.914, 3.853], [-6.292, 0.731, 3.849], [-2.517, 2.913, 3.854], [-3.775, 0.734, 3.849], [-1.254, 3.634, 4.367], [-3.776, 3.643, 4.371], [-7.553, 1.453, 4.37], [-8.815, -0.727, 4.37], [-6.294, -0.722, 4.366], [-10.071, 1.457, 4.36], [0.002, 1.456, 4.376], [-5.032, 1.459, 4.37], [-2.515, 1.457, 4.367], [-1.26, 3.635, 5.908], [-7.566, 1.454, 5.913], [-8.812, -0.722, 5.915], [-3.785, 3.638, 5.919], [-0.012, 1.448, 5.921], [-10.072, 1.444, 5.908], [-6.298, -0.734, 5.913], [-5.035, 1.458, 5.92], [-2.517, 1.452, 5.914], [-7.554, 0.004, 6.412], [-1.262, 2.188, 6.412], [-10.078, -0.009, 6.419], [-6.301, 2.174, 6.417], [-2.52, -0.001, 6.42], [-3.768, 2.18, 6.427], [-0.001, 4.352, 6.424], [-8.819, 2.182, 6.418], [-5.051, 0.002, 6.428], [-7.566, 0.01, 7.974], [-1.258, 2.186, 7.973], [-10.081, 0.01, 7.987], [-3.775, 2.191, 7.997], [-6.281, 2.19, 7.991], [-5.045, 0.016, 8.0], [-2.539, 0.009, 7.996], [-8.824, 2.182, 7.999], [-11.329, 2.18, 8.004], [-7.54, -1.42, 8.45], [-1.28, 0.761, 8.454], [-10.076, -1.46, 8.486], [-11.33, 0.714, 8.488], [-6.331, 0.746, 8.483], [-8.829, 0.716, 8.484], [-5.013, 2.901, 8.496], [-2.493, 2.923, 8.484], [-3.805, 0.719, 8.5], [-1.045, 3.941, 10.252], [-7.788, 1.764, 10.25], [-5.468, -0.242, 10.33], [-3.366, 1.945, 10.334], [-10.08, -0.219, 10.347], [-1.041, 1.813, 12.147], [-7.797, -0.366, 12.146], [-10.085, 1.903, 12.152], [-5.583, 1.887, 12.167], [-3.254, -0.29, 12.168], [-7.825, 1.848, 13.767], [-5.545, -0.315, 13.791], [-1.01, 4.029, 13.767], [-10.082, -0.315, 13.793], [-3.289, 1.867, 13.794], [-7.817, -0.33, 15.421], [-5.563, 1.864, 15.422], [-1.023, 1.85, 15.423], [-10.084, 1.867, 15.426], [-3.277, -0.314, 15.425], [-7.818, 1.854, 17.104], [-5.553, -0.322, 17.111], [-1.021, 4.035, 17.104], [-10.086, -0.319, 17.118], [-3.289, 1.862, 17.118], [-7.831, -0.33, 18.796], [-5.547, 1.853, 18.798], [-1.024, 1.849, 18.795], [-10.085, 1.866, 18.798], [-3.29, -0.314, 18.8], [-7.817, 1.848, 20.428], [-5.559, -0.331, 20.43], [-1.022, 4.028, 20.431], [-10.095, -0.315, 20.45], [-3.279, 1.865, 20.452]]}, "structure_relaxed_in_r2scan": {"lattice_angstrom": [[0.0, 4.361, 0.0], [-11.33, -2.18, 0.0], [1.506, 0.783, 36.19]], "species": ["Cu", "Cu", "Cu", "Cu", "Cu", "Sc", "Sc", "Sc", "Sc", "Sc", "C", "C", "C", "C", "C", "C", "C", "C", "C", "C", "C", "C", "C", "C", "C", "C", "C", "C", "C", "C", "C", "C", "C", "C", "C", "C", "C", "C", "C", "C", "C", "C", "C", "C", "C", "C", "C", "C", "C", "C", "C", "C", "C", "C", "C", "C", "C", "C", "C", "C", "C", "C", "C", "C", "C", "C", "C", "C", "C", "C", "C", "C", "C", "C", "C", "C", "C", "C", "C", "C", "C", "C", "C", "C", "C", "C", "C", "C", "C", "C", "C", "C", "C", "C", "C", "C", "C", "C", "C", "C", "C", "C", "C", "C", "C", "C", "C", "C", "C", "C", "C", "C", "C", "C", "C", "C", "C", "C", "C", "C", "C", "C", "C", "C", "C", "C", "C", "C", "C", "C", "C", "C", "C", "C", "C", "C", "C", "C", "C", "C", "C", "C", "C", "C", "C", "C", "C", "C", "C", "C", "C", "C", "C", "C", "C", "C", "C", "C", "C", "C", "C", "C", "C", "C", "C", "C", "C", "C", "C", "C", "C", "C", "C", "C", "C", "C", "C", "C", "C", "C", "C", "C", "C", "C", "C", "C", "C", "C", "C", "C", "Sc", "Sc", "Sc", "Sc", "Sc", "Cu", "Cu", "Cu", "Cu", "Cu", "Sc", "Sc", "Sc", "Sc", "Sc", "Cu", "Cu", "Cu", "Cu", "Cu", "Sc", "Sc", "Sc", "Sc", "Sc", "Cu", "Cu", "Cu", "Cu", "Cu", "Sc", "Sc", "Sc", "Sc", "Sc"], "cartesian_positions_angstrom": [[-9.35, -1.142, -14.191], [-7.023, 1.036, -14.195], [-2.522, 0.995, -14.157], [-0.244, 3.309, -14.156], [-4.803, 3.309, -14.157], [-2.52, 3.142, -12.364], [-9.261, 1.018, -12.364], [-7.122, -1.166, -12.365], [-4.847, 1.181, -12.281], [-0.198, 1.179, -12.284], [-8.788, 2.204, -10.535], [-7.58, 0.022, -10.537], [-10.1, -0.017, -10.536], [-3.774, 2.184, -10.534], [-6.27, 2.16, -10.539], [-1.264, 2.186, -10.534], [-2.519, 0.017, -10.524], [-5.06, -0.045, -10.51], [-11.307, 2.139, -10.509], [-3.776, 0.719, -10.059], [-1.264, 0.721, -10.059], [-8.817, 0.729, -10.052], [-6.311, 0.719, -10.05], [-10.057, -1.458, -10.05], [-7.549, 2.908, -10.052], [-2.52, 2.902, -10.044], [-0.007, 2.896, -10.035], [-5.034, 2.894, -10.036], [-8.82, 0.732, -8.481], [-7.543, -1.449, -8.481], [-6.3, 0.725, -8.474], [-3.782, 0.728, -8.478], [-10.065, -1.451, -8.474], [-1.249, 0.73, -8.479], [-2.515, 2.91, -8.474], [-5.032, 2.902, -8.472], [-0.0, 2.906, -8.47], [-8.807, -0.722, -7.98], [-2.515, 1.454, -7.982], [-7.556, 1.458, -7.98], [-10.071, 1.457, -7.97], [-6.29, -0.728, -7.971], [-5.039, 1.452, -7.969], [-3.777, -0.728, -7.973], [-1.256, 3.636, -7.972], [-11.326, -0.725, -7.968], [-2.516, 1.454, -6.429], [-10.067, 1.458, -6.423], [-8.806, -0.722, -6.429], [-7.55, 1.456, -6.428], [-11.324, -0.727, -6.422], [-5.035, 1.452, -6.424], [-6.291, -0.726, -6.424], [-1.258, 3.635, -6.423], [-3.774, -0.728, -6.423], [-5.032, 0.001, -5.912], [-8.807, 2.185, -5.913], [-10.066, 0.004, -5.913], [-7.549, 0.004, -5.912], [-1.256, 2.179, -5.913], [-2.517, 0.001, -5.912], [-11.328, 2.182, -5.91], [-3.776, 2.178, -5.913], [-6.291, 2.182, -5.911], [-5.032, -0.003, -4.371], [-8.808, 2.181, -4.368], [-10.069, 0.001, -4.37], [-1.26, 2.181, -4.369], [-2.517, -0.0, -4.368], [0.001, 4.361, -4.368], [-7.552, -0.0, -4.367], [-6.291, 2.179, -4.368], [-3.773, 2.18, -4.37], [-5.032, 2.906, -3.855], [-2.517, 2.907, -3.854], [-3.777, 0.726, -3.855], [0.0, 2.907, -3.856], [-1.258, 0.727, -3.855], [-8.811, 0.727, -3.855], [-10.068, -1.452, -3.856], [-6.29, 0.725, -3.856], [-7.549, -1.454, -3.854], [-5.036, 2.907, -2.313], [-2.518, 2.907, -2.313], [-3.777, 0.727, -2.313], [0.0, 2.907, -2.313], [-1.259, 0.727, -2.313], [-8.812, 0.727, -2.313], [-10.071, -1.454, -2.313], [-6.294, 0.727, -2.313], [-7.553, -1.454, -2.313], [-3.777, -0.727, -1.799], [-1.259, 3.634, -1.799], [-2.518, 1.454, -1.799], [-10.071, 1.454, -1.799], [0.0, 1.454, -1.799], [-7.553, 1.454, -1.799], [-8.812, -0.727, -1.799], [-5.036, 1.454, -1.799], [-6.294, -0.727, -1.799], [-3.777, -0.727, -0.257], [-1.259, 3.634, -0.257], [-2.518, 1.454, -0.257], [-10.071, 1.454, -0.257], [0.0, 1.454, -0.257], [-7.553, 1.454, -0.257], [-8.812, -0.727, -0.257], [-5.036, 1.454, -0.257], [-6.294, -0.727, -0.257], [-2.518, 0.0, 0.257], [0.0, 4.361, 0.257], [-1.259, 2.18, 0.257], [-8.812, 2.18, 0.257], [-10.071, 0.0, 0.257], [-6.294, 2.18, 0.257], [-7.553, 0.0, 0.257], [-3.777, 2.18, 0.257], [-5.036, 0.0, 0.257], [-2.518, 0.0, 1.799], [0.0, 4.361, 1.799], [-1.259, 2.18, 1.799], [-8.812, 2.18, 1.799], [-10.071, 0.0, 1.799], [-6.294, 2.18, 1.799], [-7.553, 0.0, 1.799], [-3.777, 2.18, 1.799], [-5.036, 0.0, 1.799], [-1.259, 0.727, 2.313], [-10.071, -1.454, 2.313], [0.0, 2.907, 2.313], [-7.553, -1.454, 2.313], [-8.812, 0.727, 2.313], [-5.036, 2.907, 2.313], [-6.294, 0.727, 2.313], [-2.518, 2.907, 2.313], [-3.777, 0.727, 2.313], [-1.262, 0.727, 3.856], [-10.069, -1.455, 3.857], [-0.002, 2.906, 3.856], [-7.555, -1.457, 3.856], [-8.814, 0.728, 3.858], [-5.037, 2.908, 3.858], [-6.289, 0.726, 3.858], [-2.517, 2.908, 3.858], [-3.775, 0.724, 3.856], [-1.258, 3.636, 4.366], [-3.779, 3.632, 4.37], [-7.552, 1.45, 4.365], [-8.812, -0.726, 4.367], [-6.297, -0.728, 4.368], [-10.074, 1.453, 4.368], [0.001, 1.452, 4.362], [-5.029, 1.454, 4.37], [-2.519, 1.454, 4.369], [-1.262, 3.638, 5.911], [-7.552, 1.456, 5.91], [-8.81, -0.725, 5.914], [-3.786, 3.633, 5.921], [-0.006, 1.452, 5.91], [-10.072, 1.448, 5.921], [-6.301, -0.733, 5.913], [-5.033, 1.455, 5.921], [-2.517, 1.452, 5.915], [-7.555, 0.005, 6.412], [-1.258, 2.186, 6.408], [-10.075, -0.008, 6.415], [-6.292, 2.178, 6.42], [-2.525, -0.002, 6.415], [-3.767, 2.179, 6.421], [-0.006, 4.361, 6.42], [-8.808, 2.18, 6.417], [-5.053, -0.001, 6.42], [-7.562, 0.014, 7.978], [-1.254, 2.189, 7.974], [-10.075, -0.004, 7.986], [-3.775, 2.181, 7.992], [-6.284, 2.191, 7.995], [-5.043, 0.003, 7.993], [-2.535, 0.004, 7.992], [-8.821, 2.183, 7.998], [-11.329, 2.176, 8.001], [-7.539, -1.41, 8.449], [-1.282, 0.766, 8.449], [-10.077, -1.478, 8.469], [-11.327, 0.715, 8.48], [-6.325, 0.749, 8.477], [-8.824, 0.719, 8.477], [-5.012, 2.888, 8.474], [-2.49, 2.923, 8.476], [-3.803, 0.706, 8.474], [-1.068, 3.907, 10.226], [-7.753, 1.727, 10.223], [-5.477, -0.287, 10.304], [-3.338, 1.891, 10.305], [-10.077, -0.238, 10.307], [-1.026, 1.78, 12.098], [-7.797, -0.398, 12.102], [-10.078, 1.913, 12.103], [-5.576, 1.873, 12.138], [-3.249, -0.309, 12.133], [-7.827, 1.83, 13.684], [-5.542, -0.325, 13.713], [-1.0, 4.01, 13.689], [-10.081, -0.321, 13.704], [-3.281, 1.855, 13.715], [-7.811, -0.351, 15.36], [-5.558, 1.855, 15.341], [-1.02, 1.829, 15.366], [-10.077, 1.865, 15.362], [-3.268, -0.324, 15.355], [-7.806, 1.842, 17.067], [-5.548, -0.333, 17.069], [-1.017, 4.022, 17.064], [-10.078, -0.328, 17.074], [-3.29, 1.853, 17.071], [-7.827, -0.343, 18.784], [-5.536, 1.839, 18.798], [-1.018, 1.829, 18.775], [-10.075, 1.866, 18.774], [-3.284, -0.315, 18.778], [-7.814, 1.839, 20.421], [-5.552, -0.342, 20.422], [-1.015, 4.014, 20.433], [-10.095, -0.316, 20.448], [-3.267, 1.864, 20.453]]}}], "notes_on_the_results": {"notes": ["the search could add or remove atoms at the chemical potentials given, as if from a reservoir, and the interface energy includes what that gained; had the two crystals been their only source, with pure elements left over, the same cells would give 1.78 J/m², or less if those elements reacted in turn"]}, "run_times": ["structure search with the learned potential PET-MAD, 4 runs (149 to 228 atoms): 632 to 1,641 s each on 16 vCPUs (AMD EPYC, Intel Xeon).", "r²SCAN relaxation in our DFT code (225 atoms): 1,227 s on 16 vCPUs (Intel Xeon).", "r²SCAN single point in our DFT code (225 atoms): 1,857 s on 16 vCPUs (Intel Xeon)."]}